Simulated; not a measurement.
{"formula": "Sc6Ge2SiTe3", "space_group": "C2/m", "property": "orbital make-up of the electronic states", "method": {"name": "r²SCAN, with Löwdin's projections of the states", "program": "our DFT code", "known_error": "In our tests on 61 crystals, our DFT code and VASP agreed within 0.05 eV on a centre and 1 point on a share nine times in ten, but another choice of orbitals often changes a share by 10 to 60% of itself, and typically moves a centre by 0.1 eV, or by 0.3 for an early metal's d and 0.7 for a metal's p."}, "notes": ["Our DFT code projects the states on free atoms' orbitals, made orthogonal by Löwdin's method, and our own script averages over energy, so counts and shares are approximate.", "A shell's centre is the mean energy of the middle 80% of its filled states, over all its element's atoms, and its marks are the means around their 10% and 90% points. Its count includes its share of the bonds, so a formally empty shell has one too.", "Energies are from the Fermi level, and states are counted down to −17 eV. A shell may have gaps between its marks, so its centre is a mean and needn't be a level. Weight in a distant band can pull a mark far out, and the centre too.", "Densities of states are of both spins, and are converged to about 5%, except beside narrow peaks and in dips. Those at the Fermi level are averaged over about 0.1 eV, so beside a steep edge they take in its tail.", "The rest of the states lies in shells that aren't named, such as most elements' outer s, or in no orbital, as between the atoms. Most metals' empty p shells aren't projected on, so their neighbours' counts and shares take in part of that weight.", "The d shell of Sc is wide enough to take in part of the neighbours' states, so its weight in the filled states and at the Fermi level can be too high.", "These states are calculated without spin–orbit coupling, which would split Te 5p."], "values": {"filled_shells": {"Sc 3d": {"electrons_per_atom": 1.8, "centre_eV": -2.08, "lower_mark_eV": -6.2, "upper_mark_eV": -0.7}, "Ge 4s": {"electrons_per_atom": 1.5, "centre_eV": -8.13, "lower_mark_eV": -8.7, "upper_mark_eV": -6.6}, "Ge 4p": {"electrons_per_atom": 3.4, "centre_eV": -1.65, "lower_mark_eV": -3.7, "upper_mark_eV": -0.7}, "Si 3p": {"electrons_per_atom": 3.4, "centre_eV": -1.64, "lower_mark_eV": -3.6, "upper_mark_eV": -0.8}, "Te 5s": {"electrons_per_atom": 1.7, "centre_eV": -11.85, "lower_mark_eV": -12.4, "upper_mark_eV": -10.7}, "Te 5p": {"electrons_per_atom": 4.7, "centre_eV": -3.46, "lower_mark_eV": -4.8, "upper_mark_eV": -1.8}}, "states_at_the_fermi_level_per_eV_per_atom": 0.14, "mean_states_per_eV_per_atom_in_ranges_from_the_fermi_level": {"−1.5 to 0 eV": 0.62, "−0.3 to 0 eV": 0.13, "0 to 0.3 eV": 0.14, "0 to 1.5 eV": 0.44}, "shares_at_the_fermi_level_percent": {"Sc 3d": 65, "Ge 4p": 13, "Te 5p": 12, "Si 3p": 6, "the rest": 4}, "states_at_the_fermi_level_per_eV_per_atom_of_its_element": {"Sc 3d": 0.19, "Ge 4s": 0.0, "Ge 4p": 0.11, "Si 3p": 0.1, "Te 5s": 0.001, "Te 5p": 0.069}}, "structure": {"cell": {"a": 17.723, "b": 4.004, "c": 8.153, "beta": 104.72}, "sites": [["Sc", "4i", 0.1588, 0, 0.1012], ["Sc", "4i", 0.174, 0, 0.5649], ["Sc", "4i", 0.4928, 0, 0.7695], ["Ge", "4i", 0.3335, 0, 0.667], ["Si", "2a", 0, 0, 0], ["Te", "2c", 0, 0, 0.5], ["Te", "4i", 0.3332, 0, 0.1667]], "relaxed_in": "r²SCAN", "starting_structure": "a calculated one from the Alexandria database"}, "ground_state": {"method": "r²SCAN", "program": "our DFT code", "energy_above_hull_meV_per_atom": 31, "magnetic_order": "none"}, "notes_on_the_results": {"notes": ["Within 1.5 eV of the Fermi level the density of states, per eV and atom and averaged over about 0.1 eV, is highest (1.14) at −1.20 eV. It stays above half of that from −1.53 to −0.63 eV, which reaches beyond those 1.5 eV. Within 1.5 eV of the Fermi level it is lowest (0.13) at −0.05 eV."]}, "run_times": {"this_property": ["Our DFT code, r²SCAN single point with density of states (12 atoms, 405 k-points, 2,601-point k-mesh for the density of states): 2.4 min on 16 vCPUs (Intel Xeon)."]}}